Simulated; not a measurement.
{"formula": "C26H24Cl2CoN8O10S2", "space_group": "P-1", "property": "Bader charges", "method": {"name": "r²SCAN+rVV10, with Bader's analysis of the density", "program": "our DFT code", "known_error": "In our tests on over 100 crystals, our DFT code's and VASP's mean charges of an element differed by 0.01 e in the median, and by about 0.3 e at most, in perchlorates, where our DFT code's match a calculation with all the electrons."}, "notes": ["Sites are numbered by element in the order of the structure's list, and are given only where an element's atoms differ by 0.05 e or more.", "A Bader charge is not an oxidation state: in a salt it's usually smaller, and in an alloy it also counts how the atoms share the space.", "Our own script averages the atoms' charges, and gives any maximum of the density on a bond between two like atoms of a non-metal or metalloid to those atoms.", "The remaining notes are on the crystal's structure and ground state.", "Without a U, the gap in r²SCAN+rVV10 of a compound with moments on an open d shell can be several times too narrow.", "r²SCAN+rVV10 can choose the wrong magnetic order, or give one to a crystal that really has none."], "caution": "The crystal's structure or ground state is in some doubt; see the notes after the results.", "structure": {"cell": {"a": 8.825, "b": 9.45, "c": 9.322, "alpha": 87.61, "beta": 89.32, "gamma": 74.19}, "sites": [["Co", "1a", 0, 0, 0], ["C", "2i", 0.0307, 0.7509, 0.5329], ["C", "2i", 0.0289, 0.4607, 0.2883], ["C", "2i", 0.068, 0.5684, 0.189], ["C", "2i", 0.1114, 0.2306, 0.3939], ["C", "2i", 0.1169, 0.5095, 0.6432], ["C", "2i", 0.1467, 0.6186, 0.552], ["C", "2i", 0.1743, 0.6934, 0.005], ["C", "2i", 0.2369, 0.9623, 0.7448], ["C", "2i", 0.2476, 0.7543, 0.8868], ["C", "2i", 0.2998, 0.0951, 0.0652], ["C", "2i", 0.3642, 0.8867, 0.6636], ["C", "2i", 0.3765, 0.6721, 0.8124], ["C", "2i", 0.4356, 0.7395, 0.6981], ["O", "2i", 0.1763, 0.0403, 0.1273], ["O", "2i", 0.3021, 0.8251, 0.3193], ["O", "2i", 0.4288, 0.1894, 0.6415], ["O", "2i", 0.4851, 0.5943, 0.3654], ["O", "2i", 0.4937, 0.7245, 0.1434], ["N", "2i", 0.0071, 0.2918, 0.8228], ["N", "2i", 0.0544, 0.7792, 0.0732], ["N", "2i", 0.1416, 0.3335, 0.3052], ["N", "2i", 0.1783, 0.8979, 0.8542], ["H", "2i", 0.0506, 0.8379, 0.462], ["H", "2i", 0.2028, 0.4041, 0.6611], ["H", "2i", 0.2047, 0.1287, 0.4067], ["H", "2i", 0.181, 0.0786, 0.7239], ["H", "2i", 0.2252, 0.9573, 0.1939], ["H", "2i", 0.2589, 0.6005, 0.4971], ["H", "2i", 0.2464, 0.1882, -0.0071], ["H", "2i", 0.3805, 0.01, 1.0047], ["H", "2i", 0.363, 0.1318, 0.1496], ["H", "2i", 0.4069, 0.9433, 0.5757], ["H", "2i", 0.4274, 0.5569, 0.8415], ["H", "2i", 0.465, 0.3223, 0.363], ["S", "2i", 0.2233, 0.5144, 0.0694], ["Cl", "2i", 0.4653, 0.7376, 0.2962]], "relaxed_in": "r²SCAN+rVV10", "starting_structure": "a measured one from the Crystallography Open Database"}, "values": {"mean_charges_e": {"Co": 1.39, "C": 0.27, "O": -1.08, "N": -1.02, "H": 0.14, "S": 0.4, "Cl": 3.29}, "charges_of_unlike_sites_e": {"C1": -0.03, "C2": 0.58, "C3": 0.47, "C4": 0.58, "C5": -0.02, "C6": -0.02, "C7": 0.39, "C8": 0.53, "C9": 0.55, "C10": 0.45, "C11": 0.0, "C12": 0.01, "C13": 0.0, "O1": -1.19, "O2": -1.03, "O3": -1.06, "O4": -1.06, "O5": -1.05, "N1": -0.72, "N2": -0.78, "N3": -1.28, "N4": -1.32, "H1": 0.08, "H2": 0.11, "H3": 0.07, "H4": 0.13, "H5": 0.64, "H6": 0.13, "H7": 0.06, "H8": 0.03, "H9": 0.05, "H10": 0.11, "H11": 0.11, "H12": 0.12}, "mean_basin_volumes_Å3": {"Co": 9.4, "C": 9.9, "O": 16.4, "N": 13.8, "H": 5.9, "S": 24.9, "Cl": 5.4}}, "ground_state": {"method": "r²SCAN+rVV10", "program": "our DFT code", "energy_above_hull_meV_per_atom": 493, "magnetic_order": "ferromagnetic", "kind_of_order_is_decided_in_this_method": false}, "notes_on_the_results": {"notes": ["The remaining notes are on the crystal's structure and ground state.", "The magnetic order is undecided, since the lowest states are too close to rank with confidence. The spins lie 8.8 Å or more apart and hardly couple, so they would be paramagnetic at all but the lowest temperatures.", "With one of its ions in another spin state, the crystal lies lower than in the state to which the values belong."]}, "run_times": {"this_property": ["Our DFT code, r²SCAN+rVV10 single point with Bader charges (73 atoms, 64 k-points, spin-polarised): 7.2 min on 16 vCPUs (Intel Xeon)."]}}